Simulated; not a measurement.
{"formula": "NaMnO2", "space_group": "Pmmn", "property": "Bader charges", "method": {"name": "r²SCAN+U (U = 1.7 eV on Mn), with Bader's analysis of the density", "program": "our DFT code", "known_error": "In our tests on over 100 crystals, our DFT code's and VASP's mean charges of an element differed by 0.01 e in the median, and by about 0.3 e at most, in perchlorates, where our DFT code's match a calculation with all the electrons."}, "notes": ["A Bader charge is not an oxidation state: in a salt it's usually smaller, and in an alloy it also counts how the atoms share the space.", "Our own script averages the atoms' charges, and gives any maximum of the density on a bond between two like atoms of a non-metal or metalloid to those atoms.", "The remaining notes are on the crystal's structure and ground state.", "In our tests on oxides, the gap in r²SCAN with a U missed measured ones by 0.5 eV on average, and was about as often too wide as too narrow.", "r²SCAN+U can choose the wrong magnetic order, or give one to a crystal that really has none."], "structure": {"origin_choice": 2, "cell": {"a": 2.865, "b": 4.772, "c": 6.306}, "sites": [["Na", "2a", 0.25, 0.25, 0.122], ["Mn", "2a", 0.25, 0.25, 0.6238], ["O", "2b", 0.25, 0.75, 0.1727], ["O", "2b", 0.25, 0.75, 0.5839]], "relaxed_in": "r²SCAN+U (U = 1.7 eV on Mn)", "starting_structure": "a measured one from the Crystallography Open Database"}, "values": {"mean_charges_e": {"Na": 0.87, "Mn": 1.76, "O": -1.31}, "mean_basin_volumes_Å3": {"Na": 7.6, "Mn": 8.3, "O": 13.6}}, "ground_state": {"method": "r²SCAN+U", "program": "our DFT code", "energy_above_hull_meV_per_atom": 0, "magnetic_order": "antiferromagnetic"}, "run_times": {"this_property": ["Our DFT code, r²SCAN+U single point with Bader charges (16 atoms, 216 k-points, spin-polarised): 35 s on 16 vCPUs (AMD EPYC)."]}}